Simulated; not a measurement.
{"formula": "Bi", "space_group": "Pm-3m", "property": "relaxed structure and formation energy", "method": {"name": "r²SCAN+rVV10", "program": "dft", "known_error": "On elements in our tests, it missed measured volumes by 1.5% on average. Its competing phases and elements may have used one too. Put on one zero, their energies agreed within 0.13 meV per atom in nine of ten, but about one magnetic run in fifty ended in another state."}, "notes": ["The hull is built from a list of measured and predicted phases of these elements, in the same method. Most of those were relaxed by a learned potential and then loosely by DFT, which in a few left the potential's cell as it was.", "Without spin–orbit coupling, which lowers free atoms of Tl, Pb, Bi and Po, the cohesive energy is too high.", "The states at the Fermi level are averaged over about 0.1 eV.", "The formation energy is relative to rhombohedral Bi."], "values": {"formation_energy_eV_per_atom": 0.052, "energy_above_hull_meV_per_atom": 53, "cohesive_energy_eV_per_atom": 2.49, "band_gap_eV": 0.0, "states_at_fermi_level_per_eV_per_atom": 0.52, "unenhanced_sommerfeld_coefficient_mJ_per_K2_per_mol_of_atoms": 1.24, "density_g_per_cm3": 10.27, "volume_Å3_per_atom": 33.81, "magnetic_order": "none", "formation_energy_with_spin_orbit_eV_per_atom": 0.062, "band_gap_with_spin_orbit_eV": 0.0, "states_at_fermi_level_with_spin_orbit_per_eV_per_atom": 0.55, "dimensions_of_bonding": 3, "is_polar": false, "nearest_neighbours_Å": {"Bi–Bi": 3.23}, "neighbours": {"Bi": "6 Bi at 3.23 Å [octahedron]"}}, "measured": ["Measured at 298 K, in space group R-3m: a = 4.546 Å and c = 11.862 Å (Schiferl and Barrett, Journal of Applied Crystallography, 1969; COD 9009658). The relaxed volume is 4.5% smaller. The relaxed crystal is more symmetric than the measured one: its cell's shape differs by strains of up to 4.2%, and its atoms are displaced by up to 0.19 Å. The measured crystal has twice as many atoms in its primitive cell.", "The measured positron lifetime in the perfect crystal is 236 ps, from the mean of published values, for the crystal whose published structure has space group R-3m (assessed by Zhang et al., arXiv:1510.06471, 2015).", "The measured bulk modulus is 34.2 GPa, at 4.2 K, from ultrasonic wave velocities, on a single crystal, for the crystal whose published structure has space group R-3m (assessed by Arnaud et al., arXiv:1602.08959, 2016).", "The measured isotropic shear modulus is 11.9 GPa, at room temperature, on a polycrystal, for the crystal whose published structure has space group R-3m (quoted by Berryman, Journal of the Mechanics and Physics of Solids, 2004).", "The measured isotropic Poisson's ratio is 0.33, at room temperature, for the crystal whose published structure has space group R-3m (quoted by Wikipedia).", "The measured Debye temperature is 120 K, in the low-temperature limit, for the crystal whose published structure has space group R-3m (quoted by KnowledgeDoor's Elements Handbook).", "The measured pressure of the first change of structure is about 2.5 GPa, to monoclinic Bi-II, at room temperature, for the crystal whose published structure has space group R-3m (quoted by Brown et al., Science Advances, 2018).", "The measured melting point is 544 K, for the crystal whose published structure has space group R-3m (quoted by Prakash et al., arXiv:1603.04310, 2016).", "The measured heat capacity is 25.5 J/(K·mol of atoms), at 298 K, from a thermochemical table, for the crystal whose published structure has space group R-3m (quoted by the CRC Handbook of Chemistry and Physics, 2000).", "The measured standard entropy is 56.7 J/(K·mol of atoms), at 298 K, from a thermochemical table, for the crystal whose published structure has space group R-3m (quoted by the CRC Handbook of Chemistry and Physics, 2000).", "The measured linear thermal expansion is 13.1 × 10⁻⁶/K, at 293 K, from the expansions along both axes, on single crystals, for the crystal whose published structure has space group R-3m (assessed by Corruccini and Gniewek, NBS Monograph 29, 1961).", "The measured Grüneisen parameter is about 1, at room temperature, from the thermal expansion, on single crystals, for the crystal whose published structure has space group R-3m (White, Journal of Physics C: Solid State Physics, 1972).", "The measured highest Raman-active phonon that isn't an LO mode is 97 cm⁻¹, by Raman spectroscopy, on a single crystal, for the crystal whose published structure has space group R-3m (Yu et al., arXiv:2311.01321, 2023).", "The measured resistivity is 107 μΩ cm, at 273 K, for the crystal whose published structure has space group R-3m (quoted by Wikipedia).", "The measured superconducting critical temperature is 0.00053 K, by magnetic susceptibility, on a single crystal, for the crystal whose published structure has space group R-3m (Prakash et al., arXiv:1603.04310, 2016).", "The measured work function is 4.34 eV, from the energies of photoelectrons, on a crystalline evaporated film, for the crystal whose published structure has space group R-3m (Apker et al., Physical Review, 1949).", "The measured quadrupole coupling of its Bi atoms is 48.8 MHz, for ²⁰⁹Bi, at 300 K, by nuclear quadrupole resonance, on a polycrystal, for the crystal whose published structure has space group R-3m (quoted by Vianden, in a table of electric field gradients in metals).", "Measured on Bi (R-3m): Sommerfeld coefficient 0.008 mJ/(K²·mol of atoms).", "Measured on Bi (phase not stated): band gap 0.8 eV (monolayer, planar honeycomb bonded to SiC(0001), topologically nontrivial gap).", "Measured on Bi (R-3m): cohesive energy 208 kJ/mol (enthalpy of atomization).", "Measured on Bi (trigonal, R-3m): cohesive energy 2.17 eV per atom.", "Measured on Bi (R-3m): cohesive energy 209.6 kJ/mol (enthalpy of atomisation).", "Measured on Bi (A7, R-3m): density 9.8 g/cm³ (293 K).", "Measured on Bi (arsenic structure, R-3m): density 9.75 g/cm³.", "Measured on Bi (native bismuth, R-3m): density 9.8 g/cm³.", "Measured on Bi (R-3m): volume 35.39 Å³/atom (diffraction).", "Measured on Bi (R-3m): volume 35.38 Å³/atom (diffraction)."], "structure": {"cell": {"a": 3.233}, "sites": [["Bi", "1a", 0, 0, 0]], "relaxed_in": "r²SCAN+rVV10", "before_relaxation": {"source": "a calculated one from the Open Quantum Materials Database", "space_group": "R-3m", "cell": {"a": 4.312, "c": 6.233}, "sites": [["Bi", "3a", 0, 0, 0]]}}, "notes_on_the_results": {"notes": ["DFT reaches this structure both by itself and after a learned potential has taken the relaxation's first steps. No distortion of lower symmetry was looked for, except any that an order of spins or orbitals brings, so the crystal may be unstable against one.", "The values with spin–orbit coupling rest on a further run, with no atom moved. All the others leave it out. The coupling's change in the states at the Fermi level is only rough, above all near a band's edge, since its tetrahedra aren't corrected for the bands' curvature.", "The crystal's relaxation began in space group R-3m with 1 atom in the primitive cell, and ended within 0.03 Å of the higher symmetry of space group Pm-3m.", "The crystal lies 53 meV per atom above another structure of this formula, a measured one (COD 9009658) in space group R-3m. That structure has a formation energy of 0.000 eV per atom and 35.3 Å³ per atom, and is listed with 2 atoms in its primitive cell. On its own mesh of k-points, that structure's gap is zero in r²SCAN+rVV10.", "No moments survive from a start with parallel spins."]}, "run_times": {"relaxation_and_ground_state": ["The learned potential PET-MAD, first guess at the structure, which DFT may not use (1 atom): 11 s on 4 vCPUs (AMD EPYC).", "r²SCAN+rVV10 single point, 2 runs (1 atom, spin-polarised): 5 s (256 k-points) and 5 s (7×7×7 k-mesh) on 4 vCPUs (AMD EPYC).", "r²SCAN+rVV10 relaxation, 5 runs (1 atom): from 8 s (1,024 k-points, 2 steps) to 19 s (6,912 k-points, 4 steps) on 4 vCPUs (AMD EPYC), summing to 63 s.", "r²SCAN+rVV10 single point with band energies (1 atom, 1,372 k-points, bands at 568 k-points): 8 s on 4 vCPUs (AMD EPYC).", "r²SCAN+rVV10 single point with density of states (1 atom, 4,000 k-points): 10 s on 4 vCPUs (AMD EPYC).", "r²SCAN+rVV10+SOC single point with density of states (1 atom, 4,000 k-points): 9 s on 16 vCPUs (AMD EPYC).", "Together these used 9.2 vCPU-minutes."]}}